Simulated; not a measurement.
{"fragment": "CH2", "formula": "CH2", "covered_by": "cymene*, 1 in the cell, or 0.6 a nm²", "abbreviations": {"cymene": "p-cymene, C10H14"}, "face": "Ru(0001)", "about": "Part of a network of reactions for the thermal atomic layer deposition of Ru on itself. The slab was cut from the crystal at rev-vdW-DF2's lattice (a = 2.711, c = 4.276 Å), and is 6.4 Å thick, with its lowest 50% of atoms held. In rev-vdW-DF2's tests of this slab with Cl, CO and an adatom, a finer k-mesh than the energies' moved an energy of adsorption by up to 0.01 eV (0.5%), a wider cell (where the site was the same) by 0.01 eV (0.6%), and more held layers by 0.07 eV (3.3%), where the percentages are of those energies' mean size.", "method": "Plane-wave PAW DFT in our DFT code. rev-vdW-DF2 made the structures and vibrations, from starts that learned potentials proposed, and r²SCAN+rVV10, optB88-vdW and RPBE are single points on those structures. optB88-vdW is close kin to rev-vdW-DF2, so their agreement shows little. RPBE has no dispersion, so it binds large fragments too weakly, to the slab and to each other. A star marks what is adsorbed. Energies are electronic, with no zero-point energy unless they say so. PET-MAD ran with D3 dispersion. The slab is Ru100, with its lowest 50 atoms held, in a cell of 1.59 nm² by 25 Å, with a dipole correction. Its k-mesh is 2×2 shifted for structures and 3×3 shifted for energies, which are extrapolated from a Gaussian smearing of 0.2 eV. Each energy had a search for lower electronic states. rev-vdW-DF2's also tested for a magnet, and the other methods have spin only where it found one. In a bond or a structure the slab's atoms are marked (s) and the layer's (l), and z is from the slab's highest atom under the layer alone. Atoms count as bonded within 1.22 times the sum of their covalent radii plus 0.1 Å, and hollows of different stacking aren't told apart. Wavenumbers are with the slab held still, so by the reduced mass the stretch of a bond to one of its atoms is too low, by up to about half where that atom is much the lighter. The layer is held still too, so the stretch of a heavy atom's bond to one of its light atoms can be several times too low. The layer's copies are spectators, and whatever the equation names is added to them. Every structure has that same count, which stay whole on the slab but are arranged anew, and its energy is taken against the layer alone, as its own search arranged it, which needn't be the lowest way. What is added can squeeze the spectators into the rest of a small cell, which can cost more than on a wide face at this coverage. Only a metal atom that is added, bare or in a complex, may bond to spectators, and not if one of its ligands is their like. Any other bond to one counts as another species, and so as another step. Whether such a layer would form, or last at a process's temperature, isn't tested here.", "the_layer_alone_in_rev-vdW-DF2": {"copies_by_their_bonds": {"C to 1 Ru (×5); H to 1 Ru": 1}}, "known_errors": ["Against 9 binding energies of H, O and small molecules on Ru, Rh and Ir, derived from measurements, the mean absolute error was 0.33 eV (29% of the mean size) in rev-vdW-DF2, 0.49 (43%) in r²SCAN+rVV10, 0.33 (29%) in optB88-vdW and 0.29 (25%) in RPBE. In rev-vdW-DF2, all of them were too strong. RPBE's error is mostly that of NH₃ and two alkanes, which it binds too weakly or not at all. In rev-vdW-DF2, 7 differences between them of over 0.2 eV (0.61 on average) were 25% off, and 100% had the right sign. So rev-vdW-DF2 missed our pass mark (0.2 eV and 25%, with differences under 50% off and 85% right in sign). Trends between faces are barely tested. No measured case had a halogen, a precursor or a large ligand, or was on Mo or a compound.", "That check is of clean faces. Among spectators only two values were checked, water's binding among O on Ru and CO's barrier to burning among O on Rh (with 0.44 of a layer, against the measured 0.5), and the mean absolute error was 0.18 eV (20% of the mean size) in rev-vdW-DF2, 0.33 (37%) in r²SCAN+rVV10, 0.18 (21%) in optB88-vdW and 0.27 (30%) in RPBE. These are too few for a pass.", "A lower arrangement may exist. A fragment that is no step's reactant has seldom had such a start.", "Of 161 random states and tops on covered faces, a search twice as long from another seed found one lower by over 0.1 eV for 29 (18%), by 1.12 eV at most, and only a higher one for 25. It found one for 1 of the 2 that had none.", "In 14 random cases with no spin in the narrower cells, VASP's r²SCAN+rVV10 gave the saddles' heights over their two ends within 0.008 eV of this program's on average (1.0% of their mean size), and 0.04 eV at worst."], "search": "The learned potential PET-MAD relaxed 73 starts, and then 32 changes to the lowest. Some were set aside, as a spectator broke up (7 starts). Another learned potential relaxed the lowest again. DFT relaxed 4 of the proposed structures.", "reaction": "CH4(g) → CH2* + H2(g)", "its_energy_eV": {"covered": {"rev-vdW-DF2": 0.47, "r²SCAN+rVV10": 0.45, "optB88-vdW": 0.55, "RPBE": 1.02, "range": "0.57 eV, 92% of their mean size (0.10 eV without RPBE)", "signs": "agree"}, "clean": {"rev-vdW-DF2": 0.4, "r²SCAN+rVV10": 0.37, "optB88-vdW": 0.51, "RPBE": 0.94}}, "rise_from_the_clean_face_eV": {"rev-vdW-DF2": 0.07, "r²SCAN+rVV10": 0.08, "optB88-vdW": 0.05, "RPBE": 0.08, "range": "0.03 eV, of values near zero (0.03 eV without RPBE)", "signs": "agree"}, "in_rev-vdW-DF2": {"bonded": "C to 3 Ru; H to 1 Ru", "bonded_on_the_clean_face": "C to 3 Ru; H to 1 Ru", "bonds_to_the_slab_Å": {"C1–Ru(s)": [2.07, 2.07, 2.16], "H3–Ru(s)": [1.82]}, "own_bonds_Å": {"C1–H2": 1.1, "C1–H3": 1.22}, "bader_charge_e": -0.48, "bader_charges_e": {"C1": -0.53, "H2": 0.07, "H3": -0.02}, "work_function_eV": {"the_layer_alone": 4.25, "with_it": 4.14}, "wavenumbers_cm-1": "309 357 406 502 649 657 1515 1899 2943", "to_the_nearest_spectators_Å": ["H3–H(l) 3.21"], "structure_Å": "C1 0.00 0.00 1.34; H2 0.41 0.23 2.34; H3 -1.01 -0.58 1.71; Ru(s) -1.45 -0.83 -0.03; Ru(s) 1.34 -0.86 0.02; Ru(s) -0.08 1.59 0.01; H(l) -0.29 -3.57 2.63"}, "notes": ["Some of the clean face's values are from a cell of another width."], "run_times": ["a search for a fragment's layers with the learned potential PET-MAD (244 atoms): 3,726 s on 16 vCPUs (AMD EPYC).", "anneals by molecular dynamics, and relaxations with a learned potential, and not DFT (124 atoms): 136 s on one shared H100.", "relaxations with a learned potential, and not DFT, 2 runs (124 to 127 atoms): 2 s each on one shared H100.", "rev-vdW-DF2 relaxation of a slab in our DFT code, 9 runs (124 to 127 atoms): 252 to 1,799 s each on 16 vCPUs (AMD EPYC, Intel Xeon).", "a run of our DFT code that needed more memory (124 atoms): 637 s on 16 vCPUs (AMD EPYC).", "rev-vdW-DF2 single point on a slab in our DFT code, with a search for lower electronic states (124 atoms): 344 s on 32 vCPUs (AMD EPYC).", "a search for a fragment's poses with the learned potential PET-MAD (103 atoms): 221 s on 16 vCPUs (Intel Xeon).", "a search for a fragment's poses among spectators with the learned potential PET-MAD (127 atoms): 466 s on 16 vCPUs (Intel Xeon).", "r²SCAN+rVV10 single point on a slab in our DFT code, with a search for lower electronic states, 2 runs (124 to 127 atoms): 345 to 402 s each on 16 vCPUs (AMD EPYC).", "optB88-vdW single point on a slab in our DFT code, with a search for lower electronic states, 2 runs (124 to 127 atoms): 95 to 184 s each on 16 vCPUs (AMD EPYC, Intel Xeon).", "RPBE single point on a slab in our DFT code, with a search for lower electronic states, 2 runs (124 to 127 atoms): 77 to 100 s each on 16 vCPUs (AMD EPYC).", "rev-vdW-DF2 single point on a slab in our DFT code, with a search for lower electronic states, 2 runs (124 to 127 atoms): 85 to 762 s each on 16 vCPUs (AMD EPYC).", "rev-vdW-DF2 force constants of an adsorbate by finite differences in our DFT code (127 atoms): 590 s on 16 vCPUs (AMD EPYC)."]}